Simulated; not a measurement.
{"formula": "SnNb2O6", "space_group": "C2/c", "property": "point defect", "of": {"defect": "Sn vacancy"}, "method": {"name": "HSE06 supercell at one k-point, with the atoms held where r²SCAN left them after a search in PBEsol, and corrected for its size", "program": "VASP 6.6.1, with our DFT code for the band gap and the permittivities, and pydefect 0.10.1 for the correction", "known_error": "This sort of defect wasn't checked systematically, but donors' levels deeper than 0.1 eV were 0.3 eV from measured ones on average, and anion vacancies' 0.5 eV; it binds localised holes less deeply than our study in r²SCAN, by up to 2 eV in the widest gaps."}, "notes": ["Charges from +2 to −2 were calculated, in a supercell of 72 atoms whose images lie 10.4 Å apart. There, at one mean-value k-point, away from Γ, VASP relaxed 30 defect structures with PBEsol, and then, with r²SCAN, the best at each charge that the defect held. A relaxation stops, often at its first step in the second functional, once it is predicted to gain under 4 meV more in the first or 8 meV in the second, and that gain is counted. One that runs out of steps may have up to 50 meV left. The size correction (after Kumagai and Oba) uses a static permittivity of 20 to over 200 by axis.", "VASP then ran HSE06 on three of the defect's structures and on the perfect cell, with the atoms held. Those are the states that were stable in r²SCAN or might become so, and the hybrid hasn't tested any other charge. The valence-band top is the perfect cell's highest level, moved by r²SCAN's step from its k-point to the true top, and the gap of 2.5 eV is HSE06's by our DFT code. These values leave out spin–orbit coupling, which hardly changes the ground state's gap.", "At a charge of 0 or above, the vacancy's holes can bond the anions around it in many ways. So further starting structures brought those anions together, or moved one towards the empty site. The most promising new structures, if any, were also relaxed in r²SCAN, and count where it finds them clearly lower. A still lower one isn't ruled out.", "In such a compound of Nb, HSE06's gap may be too wide as well as too narrow, and the levels' depths err with it.", "The remaining notes are on the crystal's structure and ground state.", "The gap in r²SCAN is typically 20 to 30% too narrow, by our tests."], "caution": "Some of these results are doubtful; see the notes after them.", "structure": {"cell": {"a": 17.168, "b": 4.892, "c": 5.586, "beta": 91.4}, "sites": [["Sn", "4e", 0, 0.2273, 0.25], ["Nb", "8f", 0.1699, 0.2407, 0.6749], ["O", "8f", 0.0729, 0.0804, 0.5931], ["O", "8f", 0.1435, 0.4605, 0.9267], ["O", "8f", 0.2192, 0.0607, 0.3508]], "relaxed_in": "r²SCAN", "starting_structure": "a measured one from the Crystallography Open Database"}, "values": {"host_band_gap_eV": 2.5, "stable_charges": null, "transition_levels": [{"charges": "0/-2", "above_valence_band_eV": null, "below_conduction_band_eV": null}]}, "ground_state": {"method": "r²SCAN", "program": "our DFT code", "energy_above_hull_meV_per_atom": 0, "magnetic_order": "none"}, "notes_on_the_results": {"notes": ["The study in r²SCAN has these doubts. A hole traps itself beside it by 0.37 eV, and in the perfect crystal by perhaps 0.26 eV, so the defect hardly binds it, and the energy and levels at a charge of −1 aren't counted. The hybrid ran only on its structures, so a level beside a charge of −1 isn't settled here either.", "As the Fermi level rises through the gap, the defect's charge seems to go from 0 to −2. (0/−2) isn't settled, and came out 0.38 eV above the valence-band top and 2.12 eV below the conduction-band bottom. It takes more than one electron at once, but there the charge −1 lies 0.07 eV higher, so near that a negative U isn't shown. No positive state was found to be stable in the gap.", "Counting from the valence-band top, the study from r²SCAN's energies, in the same gap, has (0/−1) at 0.32 eV; (−1/−2) at 0.37 eV. That study's energy at a charge of −1 isn't plain r²SCAN's, whose self-interaction tends to spread a carrier. The trapped hole's energy is taken from its orbital, as calculated in the same structure without that carrier. Not all of that study's levels are settled.", "At a charge of −2, its 4 nearest O (at first 2.16 to 2.37 Å away) move about 0.1 Å outwards. At a charge of 0, its 4 nearest O (at first 2.16 to 2.37 Å away) move by up to 0.3 Å outwards.", "With self-interaction taken out, the study in r²SCAN traps a hole 0.37 eV from the valence-band top, at a charge of −1. Methods can differ by half an eV or more on such a carrier, even on one structure."]}, "run_times": {"this_property": ["Our DFT code, r²SCAN single point (18 atoms, 36 k-points): 10 s on 4 vCPUs (Intel Xeon Platinum 8488C).", "Our DFT code, HSE06 single point with band energies (18 atoms, 36 k-points, bands at 3 k-points): 58 s on 16 vCPUs (AMD EPYC).", "Our DFT code, r²SCAN single point with band energies (18 atoms, 100 k-points, bands at 4 k-points): 18 s on 4 vCPUs (AMD EPYC 9R45).", "Our DFT code, r²SCAN DFPT Γ-point phonons, permittivity and Born charges with their ground state (18 atoms, 72 k-points, further k-points of its own for the field's response): 53 s on 16 vCPUs (Intel Xeon).", "Our DFT code, r²SCAN DFPT Γ-point phonons with their ground state (18 atoms, 270 k-points): 3.0 min on 16 vCPUs (Intel Xeon).", "pydefect, finite-size charge corrections, 31 runs: 2 to 5 s each on 4 vCPUs, summing to 88 s.", "Its runs, timed or not, include those on the perfect crystal, and the semilocal search for the defect's structures."]}}